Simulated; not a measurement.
{"molecule": "ZnMe(nPr)", "what": "The cross section and rate for the ionisation of methyl(propyl)zinc by electrons, with its polarisability, in the gas", "formula": "C4H10Zn", "ligands": {"Me": "methyl", "nPr": "propyl"}, "about": "Each species is calculated as one molecule in vacuum, in its lowest form found. Molecules are chosen to fill series, and some have never been made.", "series": ["The ions of MMe(nPr), in the gas", "The ions of ZnMeX, in the gas"], "method": {"structure": "The lowest form found of the neutral, a singlet, from starts that the learned potential OrbMol-v2 proposed. It was relaxed in ωB97X-D3(BJ), in PySCF.", "cross_section": "The binary-encounter-Bethe (BEB) model of Kim and Rudd (Phys. Rev. A 50, 3954), a formula with no fitted constant, on the binding and kinetic energies of Hartree–Fock orbitals from PySCF 2.15.1. Those are in def2-TZVP. The level with the largest share (100%) of the orbital that ωB97X-D3(BJ)'s ion lacks is moved to ωB97M-V's vertical ionisation energy, as is any that lies above that, and the others keep Hartree–Fock's energies, which are often too deep. The rates depend strongly on those levels, so they're rougher than the peak. It's the total over all the ions that a collision gives, but leaves out excitation followed by autoionisation. Orbitals of like energies are listed together. Atoms beyond Ne have that basis uncontracted, and SBKJC core potentials, after Huo and Kim (Chem. Phys. Lett. 319, 576). Ionisation from those cores is left out.", "on_G₀W₀'s_levels": "The same sum, on ωB97X-D3(BJ)'s orbitals in that basis, with their binding energies from PySCF's G₀W₀ (density-fitted, by analytic continuation), and with no level moved. Each estimates a band of the photoelectron spectrum, without spin–orbit coupling, though beyond about 20 eV a real band often breaks up into satellites. Levels that DFT puts deeper than 40 eV only keep DFT's energies, and are marked so. A level's make-up is Löwdin's, in the free atoms' orbitals.", "dipole_and_polarisability": "ωB97M-V without its VV10 term, in PySCF, with all electrons in x2c-TZVPPall and diffuse functions. The polarisability is the electronic part alone, from the dipole in small static fields."}, "checks_against_measurements": ["On 13 measured peak cross sections of main-group molecules (etchants, CO2 and halides of Si, Ga, Ge and Sn), BEB on Hartree–Fock's levels is off by a mean of 1.54 Å² (20.6%), and it misses the limits that were set beforehand (20% in values, 50% in their differences, and 85% of those with the right sign). Its mean signed error is -9.8%, and its largest is 3.71 Å². Its differences between related molecules are 38% off, and 10 of the 11 that are clearly not zero have the right sign. On those 13, BEB on G₀W₀'s levels is off by 22.7%, and misses the limits too. On 7 more (alcohols, oxides of nitrogen and C2H2), which are too few to judge, the two are off by 12.5% and 20.6%, or 16.1% and 19.5% with a rough value for SiMe4.", "The rates, and the cross sections away from the peak, aren't checked.", "On 240 measured photoelectron bands up to 20 eV, of 50 small closed-shell molecules with no metal (matched in order), G₀W₀ is off by a mean of 0.24 eV (1.6%) and at most 1.0 eV, which passes the limit of 3% that was set beforehand. On 58 measured first bands of closed shells, many with heavy atoms, G₀W₀ is off by a mean of 0.15 eV (1.3%) and at most 0.5 eV, which passes the limit of 3% that was set beforehand. Radicals' aren't checked.", "On 16 measured polarisabilities (of hydrides, halides, three metallocenes and OsO4), ωB97M-V is off by a mean of 0.31 Å³ (3.6%), which passes the limit of 6% that was set beforehand, as do its trends. It had no case like this one, so this counts as unchecked."], "vertical_ionisation_energy_eV": {"ωB97M-V": 8.96, "PBE0-D3(BJ)": 8.7, "r²SCAN-D4": 8.6, "B2GP-PLYP-D3(BJ)": 8.87, "CCSD(T)": 8.98}, "Hartree–Fock_orbitals_[binding_eV,kinetic_eV,electrons]": [[9.4, 31.8, 2, "moved to the ionisation energy"], [11.4, 32.5, 2], [12.6, 30.3, 2], [12.7, 34.7, 2], [13.5, 29.9, 2], [14.1, 28.7, 4], [14.5, 28.5, 2], [16.0, 27.5, 2], [16.5, 25.1, 2], [20.3, 214.0, 2], [21.1, 295.7, 8], [21.5, 100.9, 2], [24.4, 35.5, 2], [24.7, 45.9, 2], [28.3, 34.9, 2], [105.6, 151.2, 6], [157.9, 79.2, 2], [304.8, 436.0, 8]], "BEB_cross_section_Å²": {"10 eV": 0.18, "12 eV": 0.59, "15 eV": 1.93, "20 eV": 5.05, "30 eV": 9.55, "50 eV": 13.3, "70 eV": 14.1, "100 eV": 13.8, "200 eV": 11.2, "500 eV": 6.85, "1000 eV": 4.27}, "its_peak": {"eV": 76, "Å²": 14.2}, "BEB_rate_coefficient_for_Maxwellian_electrons_m³_per_s": {"kT = 2 eV": {"value": 3.6e-16, "with_the_methods'_highest_and_lowest_ionisation_energies": [3.6e-16, 4.3e-16]}, "kT = 3 eV": {"value": 2.8e-15, "with_the_methods'_highest_and_lowest_ionisation_energies": [2.8e-15, 3.1e-15]}, "kT = 5 eV": {"value": 1.8e-14, "with_the_methods'_highest_and_lowest_ionisation_energies": [1.8e-14, 1.9e-14]}, "kT = 10 eV": {"value": 9.6e-14, "with_the_methods'_highest_and_lowest_ionisation_energies": [9.6e-14, 9.9e-14]}}, "on_G₀W₀'s_levels": {"G₀W₀_levels_[binding_eV,kinetic_eV,electrons,make-up]": [[9.1, 33.0, 2, "82% C 2p"], [11.0, 39.3, 2, "55% C 2p, 29% Zn 4s"], [11.9, 33.3, 2, "56% C 2p, 40% H 1s"], [11.9, 37.5, 2, "73% C 2p, 22% H 1s"], [12.8, 34.6, 2, "59% C 2p, 36% H 1s"], [13.4, 39.1, 4, "56% C 2p, 37% H 1s"], [13.7, 30.5, 2, "66% C 2p, 30% H 1s"], [14.9, 40.6, 2, "65% C 2p, 26% H 1s"], [15.4, 42.8, 2, "62% C 2p, 27% H 1s"], [16.4, 267.4, 6, "88% Zn 3d"], [16.6, 303.7, 4, "100% Zn 3d"], [19.1, 39.7, 2, "34% H 1s, 33% C 2s"], [21.5, 35.1, 2, "53% C 2s, 39% H 1s"], [21.7, 39.4, 2, "49% C 2s, 32% H 1s"], [24.6, 35.4, 2, "64% C 2s, 26% H 1s"], [90.0, 150.6, 6, "100% Zn 3p", "DFT's"], [137.3, 78.8, 2, "99% Zn 3s", "DFT's"], [279.0, 435.5, 8, "99% C 1s", "DFT's"]], "BEB_cross_section_Å²": {"10 eV": 0.15, "12 eV": 0.585, "15 eV": 2.23, "20 eV": 5.59, "30 eV": 10.5, "50 eV": 14.5, "70 eV": 15.4, "100 eV": 15.1, "200 eV": 12.4, "500 eV": 7.61, "1000 eV": 4.75}, "its_peak": {"eV": 76, "Å²": 15.4}, "BEB_rate_coefficient_for_Maxwellian_electrons_m³_per_s": {"kT = 2 eV": 3.9e-16, "kT = 3 eV": 3.1e-15, "kT = 5 eV": 2e-14, "kT = 10 eV": 1.1e-13}, "agreement": "Its first level, at 9.08 eV, is 1% above ωB97M-V's vertical ionisation energy. Its peak is 9% above that on Hartree–Fock's levels, and its rate at kT = 3 eV is 10% above theirs."}, "in_ωB97M-V": {"dipole_moment_D": 0.26, "mean_polarisability_Å³": 11.6}, "atoms_in_ωB97X-D3(BJ)_Å": "Zn 0.000 0.000 0.000; C -1.746 0.672 -0.533; H -1.655 1.518 -1.235; H -2.324 1.026 0.337; H -2.345 -0.108 -1.033; C 2.926 1.551 0.119; C 2.937 0.042 -0.128; C 1.753 -0.685 0.530; H 3.804 2.049 -0.323; H 2.921 1.774 1.199; H 2.026 2.022 -0.317; H 2.936 -0.144 -1.217; H 3.895 -0.371 0.241; H 1.838 -0.603 1.630; H 1.802 -1.767 0.311", "run_times": ["ωB97X-D3(BJ) relaxations of a neutral species, with its vibrations, and its single points in four functionals and with spin–orbit coupling, and its ions at that structure, its Hartree–Fock orbitals and its dipole in small fields, in PySCF (15 atoms): 592 s on 4 vCPUs (AMD EPYC).", "ωB97X-D3(BJ) single points of a neutral and its cation, with the neutral's Hartree–Fock orbitals and G0W0 levels, in PySCF (15 atoms): 92 s on 4 vCPUs (Intel Xeon)."]}